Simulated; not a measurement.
{"formula": "Ag2HgSiS4", "space_group": "I-42m", "property": "point defect", "of": {"defect": "Hg vacancy"}, "method": {"name": "HSE06 supercell at one k-point, with the atoms held where r²SCAN left them after a search in PBEsol, and corrected for its size", "program": "VASP 6.6.1, with our DFT code for the band gap and the permittivities, and pydefect 0.10.1 for the correction"}, "notes": ["Charges from +2 to −2 were calculated, in a supercell of 48 atoms whose images lie 10.5 Å apart. There, at one mean-value k-point, away from Γ, VASP relaxed 21 defect structures with PBEsol, and then, with r²SCAN, the best at each charge that the defect held. A relaxation stops, often at its first step in the second functional, once it is predicted to gain under 4 meV more in the first or 8 meV in the second, and that gain is counted. One that runs out of steps may have up to 50 meV left. The size correction (after Kumagai and Oba) uses a static permittivity of 9.4 to 15.1 by axis.", "Only the nearest neighbours are listed, so longer bonds may be left out.", "The remaining notes are on the crystal's structure and ground state.", "r²SCAN puts Cu's and Ag's filled d levels too high, so such a compound's gap is typically 0.6 to 1.1 eV too narrow, and can close."], "caution": "Some of these results are doubtful; see the notes after them.", "structure": {"cell": {"a": 5.567, "c": 11.573}, "sites": [["Ag", "4d", 0, 0.5, 0.25], ["Hg", "2a", 0, 0, 0], ["Si", "2b", 0, 0, 0.5], ["S", "8i", 0.2155, 0.2155, 0.3873]], "relaxed_in": "r²SCAN", "starting_structure": "a calculated one, made by putting other elements into a structure from the Materials Project or the Crystallography Open Database and relaxing it with the learned potential PET-OMat"}, "values": {"host_band_gap_eV": 1.53, "stable_charges": [2, 0, -2], "further_charges_may_be_stable": true, "transition_levels": [{"charges": "+2/0", "above_valence_band_eV": 0.21, "below_conduction_band_eV": 1.32}, {"charges": "0/-2", "above_valence_band_eV": null, "below_conduction_band_eV": null}]}, "ground_state": {"method": "r²SCAN", "program": "our DFT code", "energy_above_hull_meV_per_atom": 10, "magnetic_order": "none"}, "notes_on_the_results": {"notes": ["VASP then ran HSE06 on five of the defect's structures and on the perfect cell, with the atoms held. Those are the states that were stable in r²SCAN or might become so, and the hybrid hasn't tested any other charge. The valence-band top is the perfect cell's highest level, moved by r²SCAN's step from its k-point to the true top, and the gap of 1.5 eV is HSE06's by our DFT code. These values leave out spin–orbit coupling, which hardly changes the ground state's gap.", "A hybrid can put a charge's structures and spins in another order than r²SCAN does, and tends to favour bonds between anions. So any other one that r²SCAN had relaxed was to be repeated too, if by r²SCAN's differences of energy it would come within 0.2 eV of being stable in HSE06, or within 0.8 eV where it has more such bonds than r²SCAN's choice. None came so near.", "As the Fermi level rises through the gap, the defect's charge goes from +2 to 0, then −2. (+2/0) lies 0.21 eV above the valence-band top and 1.32 eV below the conduction-band bottom. It takes more than one electron at once (negative U), and there the charge +1 lies 0.15 eV higher.", "At a charge of −2, its 4 nearest S (at first 2.59 Å away) move about 0.15 Å inwards. At a charge of 0, one S atom nearby moves 1.0 Å towards the site, and then has 1 S at 2.10 Å and 1 Si at 2.26 Å, while one other S atom moves 1.0 Å towards the site. At a charge of +2, one S atom nearby moves 3.1 Å, into the empty site, and then has 2 S at 2.09 Å.", "At a charge of 0 or above, the vacancy's holes can bond the anions around it in many ways. So further starting structures brought those anions together, or moved one towards the empty site. The most promising new structures, if any, were also relaxed in r²SCAN, and count where it finds them clearly lower. A still lower one isn't ruled out. That near the valence-band top, and at so high a charge, (+2/0) may not lie in the gap at all, given the error of the correction for the cell's size.", "Separate calculations, on this crystal or similar ones, suggest that, at a charge of −2, the vacancy may have a lower structure than this search found, in which an atom of another element has left its own site for the empty one. So the values that this is estimated to change most aren't given, and others may be off by some tenths of an eV. The other values and notes are for the structures that were found, which may persist behind a barrier that wasn't calculated.", "The remaining notes are on the crystal's structure and ground state.", "The crystal lies 10 meV per atom above another structure of this formula, one built by analogy with a form of Cu₂HgSiS₄, in space group Pmn2_1."], "on_the_method": {"known_error": "This sort of defect wasn't checked systematically, but donors' levels deeper than 0.1 eV were 0.3 eV from measured ones on average, and anion vacancies' 0.5 eV."}}, "run_times": {"this_property": ["Our DFT code, HSE06 single point with band energies (8 atoms, 75 k-points, bands at 3 k-points): 37 s on 16 vCPUs (AMD EPYC).", "Our DFT code, r²SCAN single point with band energies (8 atoms, 147 k-points, bands at 4 k-points): 7 s on 4 vCPUs (AMD EPYC).", "Our DFT code, r²SCAN DFPT Γ-point phonons, permittivity and Born charges with their ground state (8 atoms, 147 k-points, 8×8×8 k-mesh for the density and further k-points of its own for the field's response): 43 s on 16 vCPUs (AMD EPYC).", "Our DFT code, r²SCAN DFPT Γ-point phonons with their ground state (8 atoms, 600 k-points): 47 s on 16 vCPUs (AMD EPYC).", "pydefect, finite-size charge corrections, 25 runs: 2 to 9 s each on 4 vCPUs (AMD EPYC), summing to 81 s.", "Its runs, timed or not, include those on the perfect crystal, and the semilocal search for the defect's structures."]}}